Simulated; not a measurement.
{"formula": "Li2HfZrO2N2", "space_group": "P4/mmm", "property": "band gap", "method": {"name": "HSE06, without phonons or spin–orbit coupling, but for the values that name the coupling", "program": "dft", "known_error": "In our tests on 27 semiconductors to which it gave under 1 eV, HSE06 missed the measured gap by 0.2 eV on average."}, "notes": ["The change that spin–orbit coupling makes to the gap is from HSE06 made self-consistent with it.", "In our tests on 16 gaps under 4 eV, HSE06 with the coupling was 0.2 eV narrower than measured on average, and it can be 1 eV narrower in an ionic crystal.", "The remaining notes are on the crystal's structure and ground state.", "The ground state's two gaps alone don't show whether spin–orbit coupling has inverted the bands."], "structure": {"cell": {"a": 4.45, "c": 4.198}, "sites": [["Li", "2e", 0, 0.5, 0.5], ["Hf", "1a", 0, 0, 0], ["Zr", "1c", 0.5, 0.5, 0], ["O", "1b", 0, 0, 0.5], ["O", "1d", 0.5, 0.5, 0.5], ["N", "2f", 0, 0.5, 0]], "relaxed_in": "r²SCAN", "starting_structure": "a calculated one from the Open Quantum Materials Database"}, "values": {"band_gap_eV": 0.66, "gap_type": "direct", "valence_top_at": "Γ", "conduction_bottom_at": "Γ", "least_direct_gap_eV": 0.66, "band_gap_with_spin_orbit_eV": 0.58, "least_direct_gap_with_spin_orbit_eV": 0.58}, "ground_state": {"method": "r²SCAN", "program": "dft", "energy_above_hull_meV_per_atom": 43, "band_gap_eV": 0.14, "band_gap_with_spin_orbit_eV": 0.09, "magnetic_order": "none"}, "run_times": {"this_property": ["HSE06 single point with band energies, 6 runs (8 atoms, 250 k-points): from 14 s (bands at 3 k-points) to 29 s (bands at 4 k-points) on 16 vCPUs (Intel Xeon), summing to 1.8 min.", "HSE06+SOC single point (8 atoms, 250 k-points): 77 s on 16 vCPUs (Intel Xeon).", "HSE06+SOC single point with band energies, 7 runs (8 atoms, 250 k-points): from 94 s to 2.9 min (both of those: bands at 6 k-points) on 16 vCPUs, summing to 17 min.", "Together these used 5.3 vCPU-hours."]}}